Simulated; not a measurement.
{"formula": "Mn3Pd12Cu", "space_group": "P4/mmm", "property": "Bader charges", "method": {"name": "r²SCAN, with Bader's analysis of the density", "program": "our DFT code", "known_error": "In our tests on over 100 crystals, our DFT code's and VASP's mean charges of an element differed by 0.01 e in the median, and by about 0.3 e at most, in perchlorates, where our DFT code's match a calculation with all the electrons."}, "notes": ["Sites are numbered by element in the order of the structure's list, and are given only where an element's atoms differ by 0.05 e or more.", "A Bader charge is not an oxidation state: in a salt it's usually smaller, and in an alloy it also counts how the atoms share the space.", "Our own script averages the atoms' charges, and gives any maximum of the density on a bond between two like atoms of a non-metal or metalloid to those atoms.", "Electrons between the atoms, as in an electride, count as an atom's unless the density has a maximum there.", "The remaining notes are on the crystal's structure and ground state.", "r²SCAN can give a metal moments that are too large, or that the real one lacks, and can choose the wrong order."], "caution": "The crystal's structure or ground state is in some doubt; see the notes after the results.", "values": {"mean_charges_e": {"Mn": 0.98, "Pd": -0.27, "Cu": 0.31}, "charges_of_unlike_sites_e": {"Pd1": -0.33, "Pd2": -0.12, "Pd3": -0.32, "Pd4": -0.32, "Pd5": -0.22}, "mean_basin_volumes_Å3": {"Mn": 10.8, "Pd": 15.9, "Cu": 11.3}}, "structure": {"cell": {"a": 3.886, "c": 15.565}, "sites": [["Mn", "1a", 0, 0, 0], ["Mn", "2g", 0, 0, 0.2522], ["Pd", "1c", 0.5, 0.5, 0], ["Pd", "1d", 0.5, 0.5, 0.5], ["Pd", "2h", 0.5, 0.5, 0.2522], ["Pd", "4i", 0, 0.5, 0.1261], ["Pd", "4i", 0, 0.5, 0.3779], ["Cu", "1b", 0, 0, 0.5]], "relaxed_in": "r²SCAN", "starting_structure": "a calculated one from the Alexandria database"}, "ground_state": {"method": "r²SCAN", "program": "our DFT code", "energy_above_hull_meV_per_atom": 9, "magnetic_order": "antiferromagnetic", "kind_of_order_is_decided_in_this_method": false}, "notes_on_the_results": {"notes": ["The remaining notes are on the crystal's structure and ground state.", "The magnetic order is undecided, since the lowest states are too close to rank with confidence."]}, "run_times": {"this_property": ["Our DFT code, r²SCAN single point with Bader charges (32 atoms, 576 k-points, spin-polarised): 7.4 min on 16 vCPUs (AMD EPYC)."]}}